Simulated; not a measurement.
{"formula": "CaMgBi3", "space_group": "Pbcm", "property": "plasma frequency and Fermi velocity", "method": {"name": "r²SCAN+rVV10", "program": "The DFT code and BoltzTraP2 26.3.1", "known_error": "In our tests on 28 metals, its plasma frequencies missed the measured ones by 13% in the median and were mostly too high, most of all in the magnets Fe and FeSn, at 1.7 and 2.6 times the measured."}, "notes": ["The sums over the Fermi surface are at 300 K, without spin–orbit coupling. The plasma frequency is Drude's, unscreened. All electrons are taken to have one mean free path λ, which isn't calculated. Correlations that make electrons heavier are left out."], "caution": "Some of these results are doubtful; see the notes after them.", "structure": {"cell": {"a": 13.928, "b": 6.427, "c": 6.521}, "sites": [["Ca", "4d", 0.1853, 0.0153, 0.25], ["Mg", "4c", 0.613, 0.25, 0], ["Bi", "4c", 0.992, 0.25, 0], ["Bi", "4d", 0.2504, 0.4985, 0.25], ["Bi", "4d", 0.424, 0.1876, 0.25]], "relaxed_in": "r²SCAN+rVV10", "starting_structure": "a calculated one from the Alexandria database"}, "values": {"plasma_frequency_eV": 3.98, "rms_fermi_velocity_1e5_m_per_s": 5.81, "resistivity_times_mean_free_path_1e-16_ohm_m2": 24.2, "lowest_plasma_frequency_eV": 1.73, "highest_plasma_frequency_eV": 5.51, "resistivity_times_mean_free_path_along_best_axis_1e-16_ohm_m2": 14.8, "resistivity_times_mean_free_path_along_worst_axis_1e-16_ohm_m2": 58.1}, "ground_state": {"method": "r²SCAN+rVV10", "program": "dft", "energy_above_hull_meV_per_atom": 109, "magnetic_order": "none"}, "notes_on_the_results": {"notes": ["The plasma frequency is 5.51 eV along c, 3.75 along b and 1.73 along a, with a root mean square of 3.98. On their own k-mesh, these sums have 0.52 states per eV and atom at the Fermi level.", "The resistivity times λ is 14.8 × 10⁻¹⁶ Ω m² along c, 25.5 along b and 58.1 along a, with a harmonic mean of 24.2.", "These figures aren't quite converged: between the two densest k-meshes that were used, the lowest, the middle and the highest plasma frequency differ by 0.04, 0.18 and 0.26 eV, and their root mean square by 4%.", "A check of the slopes at some points suggests that the interpolation makes the plasma frequency about 4% too low."]}, "run_times": {"this_property": ["r²SCAN+rVV10 single point with band energies, 21 runs (20 atoms, 72 k-points): from 15 s (bands at 36 k-points) to 5.7 min (bands at 1,200 k-points) on 16 vCPUs, summing to 62 min.", "BoltzTraP2, band interpolation and Boltzmann transport, 6 runs (20 atoms): from 4 s (12 bands, 36 irreducible k-points) to 66 s (10 bands, 3,045 irreducible k-points) on 4 vCPUs (AMD EPYC), summing to 96 s.", "BoltzTraP2, band interpolation and Boltzmann transport (20 atoms, 12 bands, 8,400 irreducible k-points): 4.5 min on 32 vCPUs (AMD EPYC).", "Together these used 19 vCPU-hours."]}}